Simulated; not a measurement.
{"formula": "YbAgGe", "space_group": "P-62m", "property": "formation and cohesive energy", "units": {"formation energy": "eV per atom", "cohesive energy": "eV per atom"}, "notes": ["The measured volume is a single paper's, mostly at room temperature, and other papers' can differ from it by 1 or 2%.", "These energies are for 0 K, without zero-point motion, and without spin–orbit coupling unless their method names it.", "The starting structure is a measured one from the Crystallography Open Database, with 9 atoms in the primitive cell.", "Each ground state has the lowest of a few collinear magnetic orders, which needn't be the real crystal's.", "A method without structure_from relaxed the crystal itself. Its time sums all of its runs on this crystal, with any search of magnetic orders. A method with structure_from starts from that ground state, whose runs its time leaves out, and so does one with relaxed_again_from, which then relaxes the crystal by its own method. Runs on elements and free atoms, which many crystals share, are mostly left out too. Machines differ, so like runs' times can differ severalfold. K-points are counted before symmetry."], "notes_on_several_methods": [{"methods": ["r²SCAN", "r²SCAN+D3", "r²SCAN+D4", "r²SCAN+rVV10", "r²SCAN+rVV10, corrected for spin–orbit coupling", "r²SCAN, corrected for spin–orbit coupling"], "note": "r²SCAN binds trivalent Yb too weakly, by about 0.6 eV for each Yb atom beyond its usual error, and a compound of divalent Yb too weakly as well, in our tests against measurement. It also puts Yb's filled 4f levels too high, which narrows the gap of a compound of divalent Yb or closes it."}], "calculated": {"the local density approximation": [{"method": "LDA", "program": "our DFT code", "notes": ["Its PAW files were made for PBE, and in tests two programs' LDA formation energies typically differed by 0.01 eV per atom, and by 0.02 in oxides."], "values": {"formation energy": -0.58}, "volume_above_measured_percent": -3.5, "magnetic_order": "none", "vCPU_hours": 2.3, "longest_run": "Our DFT code, LDA single point (18 atoms, 162 k-points, spin-polarised, light settings): 2.9 min on 16 vCPUs (AMD EPYC)"}], "GGAs": [{"method": "AM05", "program": "VASP 6.6.1", "values": {"formation energy": -0.543}, "volume_above_measured_percent": 0.8, "magnetic_order": "none"}, {"method": "BLYP", "program": "our DFT code", "values": {"formation energy": -0.437}, "volume_above_measured_percent": 14.4, "magnetic_order": "none", "vCPU_hours": 1.7, "longest_run": "Our DFT code, BLYP relaxation (9 atoms, 225 k-points, 5 steps): 2.2 min on 4 vCPUs (Intel Xeon)"}, {"method": "PBE", "program": "our DFT code", "values": {"formation energy": -0.5}, "volume_above_measured_percent": 6.8, "magnetic_order": "none", "vCPU_hours": 1.9, "longest_run": "Our DFT code, PBE single point (9 atoms, 200 k-points, spin-polarised, light settings): 3.3 min on 4 vCPUs (Intel Xeon)"}, {"method": "PBEsol", "program": "our DFT code", "values": {"formation energy": -0.559}, "volume_above_measured_percent": 0.5, "magnetic_order": "none", "vCPU_hours": 1.5, "longest_run": "Our DFT code, PBEsol single point (9 atoms, 225 k-points, spin-polarised, light settings): 1.8 min on 4 vCPUs (AMD EPYC)"}, {"method": "revPBE", "program": "our DFT code", "values": {"formation energy": -0.472}, "volume_above_measured_percent": 10.0, "magnetic_order": "none", "vCPU_hours": 2.1, "longest_run": "Our DFT code, revPBE single point (9 atoms, 200 k-points, spin-polarised, light settings): 2.7 min on 4 vCPUs (Intel Xeon)"}, {"method": "RPBE", "program": "our DFT code", "values": {"formation energy": -0.461}, "volume_above_measured_percent": 11.3, "magnetic_order": "none", "vCPU_hours": 1.5, "longest_run": "Our DFT code, RPBE single point (9 atoms, 200 k-points, spin-polarised, light settings): 2.6 min on 4 vCPUs (Intel Xeon)"}], "GGAs with dispersion forces": [{"method": "BEEF-vdW", "program": "VASP 6.6.1", "values": {"formation energy": -0.441}, "volume_above_measured_percent": 9.9, "magnetic_order": "none"}, {"method": "optB86b-vdW", "program": "VASP 6.6.1", "values": {"formation energy": -0.539}, "volume_above_measured_percent": 3.2, "magnetic_order": "none"}, {"method": "optB88-vdW", "program": "VASP 6.6.1", "values": {"formation energy": -0.519}, "volume_above_measured_percent": 5.5, "magnetic_order": "none"}, {"method": "PBE+D3", "program": "our DFT code", "values": {"formation energy": -0.55}, "volume_above_measured_percent": 1.6, "magnetic_order": "none", "vCPU_hours": 2.0, "longest_run": "Our DFT code, PBE+D3 single point (9 atoms, 225 k-points, spin-polarised, light settings): 2.1 min on 4 vCPUs (AMD EPYC)"}, {"method": "rev-vdW-DF2", "program": "VASP 6.6.1", "values": {"formation energy": -0.527}, "volume_above_measured_percent": 3.7, "magnetic_order": "none"}, {"method": "revPBE+D3", "program": "our DFT code", "values": {"formation energy": -0.558}, "volume_above_measured_percent": 0.0, "magnetic_order": "none", "vCPU_hours": 1.9, "longest_run": "Our DFT code, revPBE+D3 relaxation (9 atoms, 225 k-points, 7 steps): 3.0 min on 4 vCPUs (Intel Xeon)"}, {"method": "rVV10", "program": "VASP 6.6.1", "values": {"formation energy": -0.473}, "volume_above_measured_percent": 8.0, "magnetic_order": "none"}, {"method": "vdW-DF-cx", "program": "VASP 6.6.1", "values": {"formation energy": -0.56}, "volume_above_measured_percent": 0.8, "magnetic_order": "none"}, {"method": "vdW-DF2", "program": "VASP 6.6.1", "values": {"formation energy": -0.399}, "volume_above_measured_percent": 19.0, "magnetic_order": "none"}, {"method": "vdW-DF3-opt2", "program": "VASP 6.6.1", "values": {"formation energy": -0.531}, "volume_above_measured_percent": 2.8, "magnetic_order": "none"}], "meta-GGAs": [{"method": "MS2", "program": "VASP 6.6.1", "notes": ["In our tests on magnetic metals, MS2's runs in VASP on one structure settled in states up to 0.17 eV per atom apart."], "values": {"formation energy": -0.569}, "volume_above_measured_percent": 0.4, "magnetic_order": "ferrimagnetic, undecided", "notes_on_the_results": {"notes": ["Its ground state is ferrimagnetic by opposed spins, unequal in size or number, on sites that are all alike in the starting structure."]}}, {"method": "OFR2", "program": "VASP 6.6.1", "notes": ["In our tests this functional took one or more elements, which it isn't run on, to energies that seem too low by over 0.1 eV per atom. A compound could do the same."], "values": {"formation energy": -0.56}, "volume_above_measured_percent": 1.0, "magnetic_order": "none"}, {"method": "revTPSS", "program": "VASP 6.6.1", "notes": ["In our tests this functional took one or more elements, which it isn't run on, to energies that seem too low by over 0.1 eV per atom. A compound could do the same."], "values": {"formation energy": -0.598}, "volume_above_measured_percent": 1.0, "magnetic_order": "none"}, {"method": "r²SCAN", "program": "our DFT code", "values": {"formation energy": -0.567, "cohesive energy": 3.49}, "volume_above_measured_percent": 4.1, "magnetic_order": "ferromagnetic, undecided", "vCPU_hours": 16, "longest_run": "Our DFT code, r²SCAN single point (18 atoms, 288 k-points, spin-polarised): 10 min on 32 vCPUs (AMD EPYC)"}, {"method": "r²SCAN+D3", "program": "our DFT code", "values": {"formation energy": -0.591}, "volume_above_measured_percent": 1.8, "magnetic_order": "ferromagnetic, undecided", "vCPU_hours": 17, "longest_run": "Our DFT code, r²SCAN+D3 single point (18 atoms, 288 k-points, spin-polarised): 16 min on 32 vCPUs (Intel Xeon)"}, {"method": "r²SCAN+D4", "program": "our DFT code", "values": {"formation energy": -0.573}, "volume_above_measured_percent": 2.8, "magnetic_order": "ferromagnetic, undecided", "vCPU_hours": 31, "longest_run": "Our DFT code, r²SCAN+D4 single point (18 atoms, 288 k-points, spin-polarised): 25 min on 32 vCPUs (AMD EPYC)"}, {"method": "r²SCAN+rVV10", "program": "our DFT code", "values": {"formation energy": -0.591, "cohesive energy": 3.75}, "volume_above_measured_percent": 2.2, "magnetic_order": "ferromagnetic, undecided", "vCPU_hours": 19, "longest_run": "Our DFT code, r²SCAN+rVV10 single point (18 atoms, 288 k-points, spin-polarised): 10 min on 32 vCPUs (AMD EPYC)"}, {"method": "SCAN", "program": "VASP 6.6.1", "values": {"formation energy": -0.584}, "volume_above_measured_percent": 0.7, "magnetic_order": "none"}, {"method": "r²SCAN+rVV10, corrected for spin–orbit coupling", "program": "our DFT code", "structure_from": "r²SCAN+rVV10", "spin_orbit_shift_from": {"formation energy": "r²SCAN+rVV10+SOC in our DFT code"}, "values": {"formation energy": -0.613}, "vCPU_hours": 0.66, "longest_run": "Our DFT code, r²SCAN+rVV10+SOC single point with density of states (9 atoms, 112 k-points, 896-point k-mesh for the density of states): 2.5 min on 16 vCPUs (AMD EPYC)"}, {"method": "r²SCAN, corrected for spin–orbit coupling", "program": "our DFT code", "structure_from": "r²SCAN", "spin_orbit_shift_from": {"formation energy": "r²SCAN+SOC in our DFT code"}, "values": {"formation energy": -0.59}, "vCPU_hours": 1.5, "longest_run": "Our DFT code, r²SCAN+SOC single point with density of states (9 atoms, 112 k-points, 896-point k-mesh for the density of states): 5.5 min on 16 vCPUs (Intel Xeon)"}], "hybrid functionals": [{"method": "B3LYP", "program": "our DFT code", "values": {"formation energy": -0.38}, "volume_above_measured_percent": 14.7, "magnetic_order": "none", "vCPU_hours": 22, "longest_run": "Our DFT code, B3LYP single point (9 atoms, 96 k-points, spin-polarised): 11 min on 16 vCPUs (Intel Xeon)"}, {"method": "HSE06", "program": "our DFT code", "values": {"formation energy": -0.409}, "volume_above_measured_percent": 9.0, "magnetic_order": "none", "vCPU_hours": 21, "longest_run": "Our DFT code, r²SCAN single point (18 atoms, 288 k-points, spin-polarised): 10 min on 32 vCPUs (AMD EPYC)"}, {"method": "HSE06+D3", "program": "our DFT code", "values": {"formation energy": -0.503}, "volume_above_measured_percent": 1.3, "magnetic_order": "none", "vCPU_hours": 22, "longest_run": "Our DFT code, r²SCAN+rVV10 single point (18 atoms, 288 k-points, spin-polarised): 10 min on 32 vCPUs (AMD EPYC)"}, {"method": "HSEsol", "program": "our DFT code", "values": {"formation energy": -0.449}, "volume_above_measured_percent": 4.1, "magnetic_order": "none", "vCPU_hours": 20, "longest_run": "Our DFT code, r²SCAN single point (18 atoms, 288 k-points, spin-polarised): 10 min on 32 vCPUs (AMD EPYC)"}, {"method": "PBE0", "program": "our DFT code", "values": {"formation energy": -0.404}, "volume_above_measured_percent": 8.8, "magnetic_order": "none", "vCPU_hours": 20, "longest_run": "Our DFT code, r²SCAN single point (18 atoms, 288 k-points, spin-polarised): 10 min on 32 vCPUs (AMD EPYC)"}, {"method": "r²SCAN0", "program": "our DFT code", "values": {"formation energy": -0.62}, "volume_above_measured_percent": 0.2, "magnetic_order": "ferromagnetic", "vCPU_hours": 25, "longest_run": "Our DFT code, r²SCAN single point (18 atoms, 288 k-points, spin-polarised): 10 min on 32 vCPUs (AMD EPYC)"}, {"method": "HSE06, corrected for spin–orbit coupling", "program": "our DFT code", "structure_from": "HSE06", "spin_orbit_shift_from": {"formation energy": "r²SCAN+SOC in our DFT code"}, "values": {"formation energy": -0.43}, "vCPU_hours": 0.43, "longest_run": "Our DFT code, r²SCAN+SOC single point with density of states (9 atoms, 112 k-points, 896-point k-mesh for the density of states): 96 s on 16 vCPUs (AMD EPYC)"}]}, "without_a_value": [{"methods": ["LAK in VASP"], "why": "It gave no result. The electrons settled in another state when the bands were calculated."}, {"methods": ["r²SCAN in VASP"], "why": "It gave no result. It was stopped before it finished."}, {"methods": ["r²SCANh in our DFT code"], "why": "It gave no result. The electrons did not reach self-consistency."}]}